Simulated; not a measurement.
{"formula": "UFeAs2", "space_group": "P4/nmm", "property": "orbital make-up of the electronic states", "method": {"name": "r²SCAN, with Löwdin's projections of the states", "program": "our DFT code", "known_error": "In our tests on 61 crystals, our DFT code and VASP agreed within 0.05 eV on a centre and 1 point on a share nine times in ten, but another choice of orbitals often changes a share by 10 to 60% of itself, and typically moves a centre by 0.1 eV, or by 0.3 for an early metal's d and 0.7 for a metal's p."}, "notes": ["Our DFT code projects the states on free atoms' orbitals, made orthogonal by Löwdin's method, and our own script averages over energy, so counts and shares are approximate.", "A shell's centre is the mean energy of the middle 80% of its filled states, over all its element's atoms, and its marks are the means around their 10% and 90% points. Its count includes its share of the bonds, so a formally empty shell has one too.", "Energies are from the Fermi level, and states are counted down to −12 eV, or −17 for U 6d, As 4s and As 4p. A shell may have gaps between its marks, so its centre is a mean and needn't be a level. Weight in a distant band can pull a mark far out, and the centre too.", "In reality the 5f states of U are much changed by spin–orbit coupling and by correlation, which are left out, so their figures are only a rough guide.", "Densities of states are of both spins, and are converged to about 5%, except beside narrow peaks and in dips. Those at the Fermi level are averaged over about 0.1 eV, so beside a steep edge they take in its tail.", "The rest of the states lies in shells that aren't named, such as most elements' outer s, or in no orbital, as between the atoms. Most metals' empty p shells aren't projected on, so their neighbours' counts and shares take in part of that weight.", "The d shell of U is wide enough to take in part of the neighbours' states, so its weight in the filled states and at the Fermi level can be too high.", "The remaining notes are on the crystal's structure and ground state.", "A partly filled 5f shell has several states in r²SCAN, and a calculation can end in one that is up to 0.1 eV per atom above the lowest, with another gap and another ranking of the magnetic orders. In our tests, r²SCAN's volumes for metals with moments on uranium ran from 4% too small to 7% too large.", "DFT can miss strong correlation in the 5f bands of uranium, so the real states at the Fermi level may be quite different.", "In square sheets of Fe in tetrahedra, r²SCAN gives moments that are too large, and often a gap. Real crystals with such sheets are mostly metals, with smaller moments or, as in FeSe and LiFeAs, no magnetic order.", "r²SCAN can give a metal moments that are too large, or that the real one lacks, and can choose the wrong order."], "caution": "The crystal's structure or ground state is in some doubt; see the notes after the results.", "values": {"filled_shells": {"U 6d": {"electrons_per_atom": 2.8, "centre_eV": null, "lower_mark_eV": null, "upper_mark_eV": -0.9}, "U 5f": {"electrons_per_atom": 3.0, "centre_eV": -0.94, "lower_mark_eV": -2.8, "upper_mark_eV": -0.4}, "Fe 3d": {"electrons_per_atom": 6.7, "centre_eV": -3.0, "lower_mark_eV": -4.8, "upper_mark_eV": -0.9}, "As 4s": {"electrons_per_atom": 1.5, "centre_eV": -11.33, "lower_mark_eV": -12.6, "upper_mark_eV": -7.0}, "As 4p": {"electrons_per_atom": 3.5, "centre_eV": -3.6, "lower_mark_eV": -6.0, "upper_mark_eV": -1.3}}, "states_at_the_fermi_level_per_eV_per_atom": 0.23, "mean_states_per_eV_per_atom_in_ranges_from_the_fermi_level": {"−1.5 to 0 eV": 0.96, "−0.3 to 0 eV": 0.28, "0 to 0.3 eV": 0.39, "0 to 1.5 eV": 1.37}, "shares_at_the_fermi_level_percent": {"U 5f": 41, "Fe 3d": 26, "As 4p": 17, "U 6d": 12, "As 4s": 1, "the rest": 3}, "states_at_the_fermi_level_per_eV_per_atom_of_its_element": {"U 6d": 0.11, "U 5f": 0.37, "Fe 3d": 0.24, "As 4s": 0.005, "As 4p": 0.077}}, "structure": {"origin_choice": 2, "cell": {"a": 3.966, "c": 9.575}, "sites": [["U", "2c", 0.25, 0.25, 0.2634], ["Fe", "2a", 0.75, 0.25, 0], ["As", "2b", 0.75, 0.25, 0.5], ["As", "2c", 0.25, 0.25, 0.8374]], "relaxed_in": "r²SCAN", "starting_structure": "a calculated one from the Materials Project"}, "ground_state": {"method": "r²SCAN", "program": "our DFT code", "energy_above_hull_meV_per_atom": 0, "magnetic_order": "antiferromagnetic"}, "notes_on_the_results": {"notes": ["Part of U 6d lies far down, among the s bands, which pull its lower mark down to −11.1 eV, and can pull its centre too, which comes out at −3.92 eV, so neither is given as a value.", "Within 1.5 eV of the Fermi level the density of states, per eV and atom and averaged over about 0.1 eV, is highest (2.38) at +1.25 eV. Within 1.5 eV of the Fermi level it is lowest (0.20) at −0.05 eV.", "The remaining notes are on the crystal's structure and ground state.", "The ground state's moments on uranium are the spins alone, without the orbital moments that spin–orbit coupling brings. The real moments on uranium, and their order, may be quite different, and in many such metals they vanish."]}, "run_times": {"this_property": ["Our DFT code, r²SCAN single point with density of states (16 atoms, 243 k-points, 1,156-point k-mesh for the density of states, spin-polarised): 60 s on 16 vCPUs (AMD EPYC)."]}}